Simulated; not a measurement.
{"formula": "Y6UO12", "space_group": "R-3", "property": "orbital make-up of the electronic states", "method": {"name": "r²SCAN, with Löwdin's projections of the states", "program": "our DFT code", "known_error": "In our tests on 61 crystals, our DFT code and VASP agreed within 0.05 eV on a centre and 1 point on a share nine times in ten, but another choice of orbitals often changes a share by 10 to 60% of itself, and typically moves a centre by 0.1 eV, or by 0.3 for an early metal's d and 0.7 for a metal's p."}, "notes": ["Our DFT code projects the states on free atoms' orbitals, made orthogonal by Löwdin's method, and our own script averages over energy, so counts and shares are approximate.", "A shell's centre is the mean energy of the middle 80% of its filled states, over all its element's atoms, and its marks are the means around their 10% and 90% points. Its count includes its share of the bonds, so a formally empty shell has one too.", "What a shell has below the lowest energy that is counted, as in the 2s bands of N, O and F, is left out, so its count can be short.", "Energies are from the valence-band top, and states are counted down to −12 eV. A shell may have gaps between its marks, so its centre is a mean and needn't be a level. Weight in a distant band can pull a mark far out, and the centre too.", "In reality the 5f states of U are much changed by spin–orbit coupling and by correlation, which are left out, so their figures are only a rough guide.", "The shares of the highest filled and the lowest empty state are means over any states that are degenerate with them. Those within 0.3 eV can differ, since a flatter band nearby can outweigh that state.", "The rest of the states lies in shells that aren't named, such as most elements' outer s, or in no orbital, as between the atoms. Most metals' empty p shells aren't projected on, so their neighbours' counts and shares take in part of that weight.", "The d shells of Y and U are wide enough to take in part of the neighbours' states, so their weight in the filled states can be too high.", "The remaining notes are on the crystal's structure and ground state.", "Where empty 5f levels set the gap, that in r²SCAN can be far narrower than a hybrid functional's, and we haven't tested it against measurement.", "With spin–orbit coupling a gap in r²SCAN is usually too narrow, so it needn't be nearer the real one than the gap without."], "structure": {"cell": {"a": 9.945, "c": 9.373}, "sites": [["Y", "18f", 0.0376, 0.2511, 0.6417], ["U", "3a", 0, 0, 0], ["O", "18f", 0.03, 0.2205, 0.3978], ["O", "18f", 0.0358, 0.1958, 0.887]], "relaxed_in": "r²SCAN", "starting_structure": "a calculated one from the Materials Project"}, "values": {"filled_shells": {"Y 4d": {"electrons_per_atom": 1.2, "centre_eV": -2.11, "lower_mark_eV": -3.3, "upper_mark_eV": -0.9}, "U 6d": {"electrons_per_atom": 1.7, "centre_eV": -3.38, "lower_mark_eV": -3.8, "upper_mark_eV": -2.1}, "U 5f": {"electrons_per_atom": 2.4, "centre_eV": -1.92, "lower_mark_eV": -2.9, "upper_mark_eV": -0.5}, "O 2p": {"electrons_per_atom": 4.8, "centre_eV": -1.7, "lower_mark_eV": -3.3, "upper_mark_eV": -0.4}}, "shares_within_0.3_eV_of_the_valence_band_top_percent": {"O 2p": 92, "Y 4d": 3, "U 5f": 1, "the rest": 4}, "shares_within_0.3_eV_of_the_conduction_band_bottom_percent": {"U 5f": 98, "O 2p": 1, "Y 4d": 1}, "shares_of_the_highest_filled_state_percent": {"O 2p": 94, "Y 4d": 1, "U 5f": 1, "the rest": 4}, "shares_of_the_lowest_empty_state_percent": {"U 5f": 98, "Y 4d": 1, "the rest": 1}}, "ground_state": {"method": "r²SCAN", "program": "our DFT code", "energy_above_hull_meV_per_atom": 0, "magnetic_order": "none"}, "run_times": {"this_property": ["Our DFT code, r²SCAN single point with density of states (19 atoms, 4×4×4 k-mesh, 9×9×9 k-mesh for the density of states): 23 s on 16 vCPUs (AMD EPYC)."]}}